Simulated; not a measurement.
{"formula": "C3H6N8O3", "space_group": "P2_1/c", "property": "refractive index and optical absorption", "method": {"name": "r²SCAN+rVV10 by independent particles, moved to HSE06's gap, without excitons, local fields, phonons or spin–orbit coupling", "program": "dft", "known_error": "In our tests on three crystals of molecules or rare-gas atoms the refractive index was 6 to 9% too high, partly because their relaxed cells are denser than the measured ones."}, "notes": ["Local fields, which are strong in a molecule or a molecular ion, would lower the index most along its bonds, and can halve the birefringence, though they hardly changed a carbonate's.", "The onsets rest on HSE06's gap, which is too narrow in such crystals, and leave out excitons, which lower a real edge and so take back much of that error, or reverse it. In our two tests, that gap lay 0.3 and 0.4 eV above the measured edge of absorption.", "The remaining notes are on the crystal's structure and ground state.", "In a crystal of molecules, the gap in r²SCAN+rVV10 was typically 35 to 45% narrower than by G₀W₀ in our tests."], "values": {"refractive_index_at_long_wavelengths": 1.8, "electronic_permittivity": 3.24, "refractive_index_at_589_nm": 1.85, "refractive_index_at_589_nm_by_polarisation": {"at 7° from c": 1.51, "nearly perpendicular to the bc plane": 1.96, "along b": 2.04}, "birefringence_at_long_wavelengths": 0.452, "birefringence_at_589_nm": 0.521, "abbe_number": 20, "onset_of_direct_absorption_at_1_per_μm_eV": 3.84, "onset_above_band_gap_eV": 0.11, "onset_of_direct_absorption_at_10_per_μm_eV": 4.02, "direct_absorption_at_589_nm_per_μm": 0, "efficiency_of_an_ideal_solar_cell_0.5_μm_thick_by_direct_absorption_percent": 0.2}, "structure": {"cell": {"a": 6.716, "b": 17.262, "c": 6.507, "beta": 110.39}, "sites": [["C", "4e", 0.0667, 0.1757, 0.3264], ["C", "4e", 0.0673, 0.0938, 0.294], ["C", "4e", 0.2438, 0.0486, 0.2834], ["H", "4e", 0.2988, 0.1239, 0.8324], ["H", "4e", 0.3199, 0.6117, 0.7296], ["H", "4e", 0.3823, 0.6711, 0.5504], ["H", "4e", 0.4676, 0.1301, 0.298], ["H", "4e", 0.4593, 0.5366, 0.229], ["H", "4e", 0.4937, 0.6864, 0.8272], ["O", "4e", 0.0304, 0.0239, 0.7634], ["O", "4e", 0.3055, 0.7032, 0.2869], ["O", "4e", 0.3986, 0.092, 0.785], ["N", "4e", 0.0408, 0.7046, 0.6836], ["N", "4e", 0.0963, 0.5483, 0.2359], ["N", "4e", 0.107, 0.7217, 0.2182], ["N", "4e", 0.1668, 0.2066, 0.8813], ["N", "4e", 0.1796, 0.5237, 0.748], ["N", "4e", 0.2386, 0.221, 0.3889], ["N", "4e", 0.4408, 0.0729, 0.3096], ["N", "4e", 0.4395, 0.6451, 0.706]], "relaxed_in": "r²SCAN+rVV10", "starting_structure": "a measured one from the Crystallography Open Database"}, "ground_state": {"method": "r²SCAN+rVV10", "program": "dft", "energy_above_hull_meV_per_atom": 489, "magnetic_order": "none"}, "notes_on_the_results": {"notes": ["Every transition is moved up by 0.93 eV, which makes the least direct gap 3.73 eV, as in HSE06. That is also its band gap.", "The transition across r²SCAN+rVV10's least direct gap, at Γ, is forbidden or nearly so: its Kane energy 2|p|²/m is under 0.01 eV. The first transition at that point whose mean Kane energy is 1 eV or more lies 1.80 eV higher.", "Some polarisation reaches 1 per μm at 3.81 eV, and at 4.17 eV all of them do, a spread of 0.36 eV. The first polarisation lies along b and the last nearly perpendicular to the ab plane, 90° apart.", "Up to 11 eV, the mean ε₂, smoothed by 0.1 eV, has peaks of 3.2 at 4.2 eV, 4.8 at 5.8 eV, 2.1 at 7.6 eV and 1.7 at 8.9 eV."]}, "run_times": {"this_property": ["HSE06 single point with band energies (80 atoms, 16 k-points, bands at 4 k-points): 55 s on 32 vCPUs (Intel Xeon).", "r²SCAN+rVV10 single point with independent-particle optics (80 atoms, 24 k-points, 12-point k-mesh for the optics, 332 bands, k·p interpolation between the k-points): 37 s on 16 vCPUs (Intel Xeon).", "r²SCAN+rVV10 single point with independent-particle optics (80 atoms, 24 k-points, 1 k-point for the optics, 108 empty bands): 54 s on 16 vCPUs (Intel Xeon).", "Together these used 54 vCPU-minutes."]}}